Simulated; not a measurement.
{"step": "AlH2(acac)* → AlH(acac)* + H*", "abbreviations": {"acac": "acetylacetonate, C5H7O2"}, "face": "η₂-CuAl(001)", "about": "Part of a network of reactions for the thermal atomic layer deposition of CuAl on itself. The slab was cut from the crystal at rev-vdW-DF2's lattice (a = 12.064, b = 4.085, c = 6.914 Å), and is 11.3 Å thick, with its lowest 70% of atoms held and Al and Cu outermost. That cell is monoclinic, with β = 124.9°. In rev-vdW-DF2 it had the lowest surface energy of 43 endings of 6 low-index faces that aren't polar, each in its smallest cell, at chemical potentials midway between those of the film's equilibria with its two neighbouring solids. In rev-vdW-DF2's tests of this slab with Cl, CO and an adatom, a finer k-mesh than the energies' moved an energy of adsorption by up to 0.02 eV (1.6%), a wider cell (where the site was the same) by 0.01 eV (1.1%), and more held layers by 0.05 eV (3.6%), where the percentages are of those energies' mean size. The film is taken to be this form of the crystal, though it may grow in another, or be amorphous.", "method": "Plane-wave PAW DFT in our DFT code. rev-vdW-DF2 made the structures and vibrations, from starts that learned potentials proposed, and r²SCAN+rVV10, optB88-vdW and RPBE are single points on those structures. optB88-vdW is close kin to rev-vdW-DF2, so their agreement shows little, and RPBE has no dispersion, so it binds large fragments too weakly. A star marks what is adsorbed. Each fragment is alone in its cell on a clean face, where a film that grows is crowded and rough. Energies are electronic, with no zero-point energy unless they say so. The slab is Al60Cu55, with its lowest 80 atoms held, in a cell of 1.23 nm² by 27.5 Å, with a dipole correction. Its k-mesh is 2×2 shifted for structures and 3×3 shifted for energies, which are extrapolated from a Gaussian smearing of 0.2 eV. Each energy had a search for lower electronic states. rev-vdW-DF2's also tested for a magnet, and the other methods have spin only where it found one. Wavenumbers are with the slab held still, so by the reduced mass the stretch of a bond to one of its atoms is too low, by up to about half where that atom is much the lighter. Reactants and products are each at their lowest found, and apart, from runs that aren't among those timed here. Free molecules and solids were relaxed in rev-vdW-DF2 too, in cells and meshes of their own, and each method has one cutoff for them and the slab. Atoms count as bonded within 1.22 times the sum of their covalent radii plus 0.1 Å, and hollows of different stacking aren't told apart.", "search": "The learned potential PET-MAD began 18 scans and 40 guesses with the bonds half made, and refined the lowest, which it also tried at 24 other places. Another learned potential climbed from 32 copies of the lowest tops. DFT tried 4 of the lowest paths, and a lower one may exist. Moves between sites and conformers are taken to be faster than the step. One calculator jumped between all these structures, which is the likely cause of any warning on its trajectory's energy.", "known_errors": ["Against 15 barriers of small molecules on Ru, Rh, Ir and NiAl, derived from measurements (three are those of functionals that match molecular beams, one of them RPBE), the mean absolute error was 0.41 eV (46% of the mean size) in rev-vdW-DF2, 0.50 (55%) in r²SCAN+rVV10, 0.35 (39%) in optB88-vdW and 0.16 (18%) in RPBE. On average rev-vdW-DF2 put the 7 from the gas 0.56 eV (77%) too low, the 5 splittings on the surface 0.29 eV (31%) too low and the 3 recombinations 0.28 eV (22%) too high. In rev-vdW-DF2, 29 differences between them of over 0.2 eV (0.87 on average) were 58% off, and 86% had the right sign. So rev-vdW-DF2 missed our pass mark (0.2 eV and 25%, with differences under 50% off and 85% right in sign). RPBE met it. Trends between faces are barely tested. No measured case had a halogen, a precursor or a large ligand, or was on Mo or a silicide.", "In all 26 whole reactions that were checked against tabulated enthalpies (of metal halides, carbonyls and RuO₄), all four methods put the way from the gaseous precursor to the film too far uphill, by a mean 1.6 to 1.9 eV a molecule (47% to 57% of the mean size). Their spread doesn't show this error, and how it's shared among the steps is unknown.", "A random 162 steps were searched again on PET-MAD alone, about three times as hard and from another seed. In rev-vdW-DF2 its top was over 0.1 eV lower (about 14% of a typical barrier) in 24, and that much higher in 11. Only 10 of the lower ones were converged saddles that lead to the products, and those were at most 0.5 eV lower.", "As a test of the program alone, VASP made r²SCAN+rVV10 single points on the same structures for 1099 steps of smaller fragments without spin. Its barriers differed from our DFT code's by a mean 0.004 eV (0.6% of their mean size), and by at most 0.03."], "outcome": "The top is a saddle that was converged on DFT's forces, with a negative curvature along its mode. DFT relaxations from its two sides gave the structures before and after it. Those could stop at 0.05 eV/Å, so either may be a shelf and no true minimum.", "top_above_the_reactants_eV": {"rev-vdW-DF2": 0.58, "r²SCAN+rVV10": 0.67, "optB88-vdW": 0.59, "RPBE": 0.54, "range": "0.13 eV, 22% of their mean size (0.09 eV without RPBE)"}, "top_above_the_free_molecule_eV": {"rev-vdW-DF2": -2.13, "r²SCAN+rVV10": -2.23, "optB88-vdW": -2.31, "RPBE": -0.56, "range": "1.75 eV, 97% of their mean size (0.18 eV without RPBE)", "signs": "agree"}, "reaction_energy_eV": {"rev-vdW-DF2": 0.07, "r²SCAN+rVV10": 0.12, "optB88-vdW": 0.05, "RPBE": 0.01, "range": "0.11 eV, of values near zero (0.07 eV without RPBE)", "signs": "too near zero to tell"}, "rates": {"about": "By transition-state theory, at kT/h over the highest in free energy of the top and the two sides, with no tunnelling, diffusion or count of equivalent paths. Where two fragments meet, a constant is per site, and is to be multiplied by both coverages. The adsorbate's atoms vibrate harmonically on a rigid slab, with imaginary modes and those under 50 cm⁻¹ raised to that, which understates the entropy of what is loosely bound.", "°C": [200, 300, 400], "forward": {"rev-vdW-DF2_zero_point_change_to_the_top_eV": -0.06, "rev-vdW-DF2_prefactor_over_the_top_at_300_°C_per_s": "1.2e+13", "log10_rate_constant_per_s": {"rev-vdW-DF2": [7.5, 8.5, 9.2], "r²SCAN+rVV10": [6.5, 7.7, 8.6], "optB88-vdW": [7.4, 8.4, 9.2], "RPBE": [7.9, 8.9, 9.5], "range": [1.4, 1.2, 0.9], "range_without_RPBE": [1.0, 0.8, 0.6]}}, "backward": {"rev-vdW-DF2_zero_point_change_to_the_top_eV": -0.04, "rev-vdW-DF2_prefactor_over_the_top_at_300_°C_per_s": "7.2e+12", "log10_rate_constant_per_s": {"rev-vdW-DF2": [7.8, 8.7, 9.4], "r²SCAN+rVV10": [7.4, 8.3, 9.0], "optB88-vdW": [7.5, 8.4, 9.1], "RPBE": [7.6, 8.6, 9.2], "range": [0.4, 0.4, 0.4], "range_without_RPBE": [0.4, 0.4, 0.4]}}, "from_the_gas": {"about": "Of an ideal gas that is trapped at every collision, and then either leaves or takes this step, on 15 sites a nm².", "collisions_per_site_and_s_at_10_Pa": [7100.0, 6500.0, 6000.0], "log10_chance_per_collision": {"rev-vdW-DF2": [0.0, 0.0, 0.0], "r²SCAN+rVV10": [0.0, 0.0, 0.0], "optB88-vdW": [0.0, 0.0, 0.0], "RPBE": [-0.8, -1.8, -2.4], "range": [0.8, 1.8, 2.4], "range_without_RPBE": [0.0, 0.0, 0.0]}}}, "in_rev-vdW-DF2": {"apart": {"AlH2(acac)*": "Al to 3 Al and 1 Cu; O to 1 Al (×2); C to 1 Al; H to 1 Al", "AlH(acac)*": "Al to 2 Al and 1 Cu; C to 1 Al; O to 1 Al (×2)", "H*": "H to 1 Al"}, "along_the_path": {"before": {"eV_against_the_top_on_the_structures_mesh": -0.59, "parting_Al1–H17_Å": 1.94, "bonded": "Al to 3 Al and 1 Cu; C to 1 Al; O to 1 Al (×2); H to 1 Al"}, "top": {"eV_against_the_top_on_the_structures_mesh": 0.0, "parting_Al1–H17_Å": 3.55, "bonded": "Al to 2 Al and 1 Cu; C to 1 Al; O to 1 Al (×2); H to 1 Al"}, "after": {"eV_against_the_top_on_the_structures_mesh": -0.07, "parting_Al1–H17_Å": 3.88, "bonded": "Al to 1 Al and 1 Cu; C to 1 Al; O to 1 Al (×2); H to 1 Al and 1 Cu"}}, "at_the_top": {"bonds_to_the_slab_Å": {"Al1–Cu(s)": [2.62], "Al1–Al(s)": [2.76, 3.14], "C6–Al(s)": [2.16], "O7–Al(s)": [1.84], "O15–Al(s)": [1.88], "H17–Al(s)": [1.68]}, "own_bonds_Å": {"C2–C6": 1.52, "Al1–O7": 1.86, "C6–O7": 1.49, "C6–C8": 1.48, "C8–C10": 1.35, "C10–C11": 1.49, "Al1–O15": 1.89, "C10–O15": 1.42, "Al1–H16": 1.59}, "bader_charge_e": -1.82, "bader_charges_e": {"Al1": 2.04, "C2": 0.03, "C6": -0.09, "O7": -1.45, "C8": -0.04, "C10": 0.36, "C11": 0.04, "O15": -1.45}, "work_function_eV": {"clean": 4.09, "with_it": 4.05}, "d_band_centre_of_the_bonded_atoms_when_clean_eV": -3.45, "largest_move_of_a_slab_atom_Å": 0.48, "wavenumbers_cm-1": "502i 84 93 116 138 186 189 207 232 237 251 270 323 359 381 407 459 502 525 552 561 568 608 707 764 824 839 920 990 1008 1020 1050 1136 1163 1275 1347 1363 1410 1414 1429 1437 1469 1625 1861 2908 2918 2965 2965 2996 3034 3063", "structure_Å": "Al1 0.00 0.00 1.96; C2 2.84 -2.59 2.93; H3 2.73 -1.93 3.81; H4 3.73 -2.25 2.37; H5 3.03 -3.61 3.29; C6 1.61 -2.55 2.05; O7 1.43 -1.14 1.61; C8 0.39 -3.00 2.77; H9 0.55 -3.84 3.46; C10 -0.87 -2.52 2.71; C11 -2.02 -2.96 3.53; H12 -2.37 -2.13 4.18; H13 -1.75 -3.82 4.17; H14 -2.88 -3.24 2.89; O15 -1.20 -1.45 1.83; H16 -0.09 0.55 3.45; H17 -2.61 2.35 1.47; Al(s) -1.92 1.66 0.11; Al(s) 1.77 -0.52 -0.09; Cu(s) 0.59 1.73 0.09; Al(s) 1.80 -3.87 0.35; Al(s) -1.67 -2.06 0.12"}}, "notes": ["No barrier was sought between the gas and its adsorbed state."], "run_times": ["a search for a fragment's poses with the learned potential PET-MAD (132 atoms): 1,087 s on 16 vCPUs (Intel Xeon).", "a search for a step's saddles with the learned potential PET-MAD (132 atoms): 1,579 s on 16 vCPUs (AMD EPYC).", "rev-vdW-DF2 search for a saddle and its ends in our DFT code, with the learned potential PET-MAD choosing the steps, 2 runs (132 atoms): 440 to 682 s each on 16 vCPUs (AMD EPYC).", "rev-vdW-DF2 relaxation of a slab in our DFT code (115 atoms): 109 s on 16 vCPUs (Intel Xeon).", "rev-vdW-DF2 single point on a slab in our DFT code, with a search for lower electronic states, 3 runs (115 to 132 atoms): 61 to 1,313 s each on 16 vCPUs (Intel Xeon).", "r²SCAN+rVV10 single point on a slab in our DFT code, with a search for lower electronic states, 2 runs (115 to 132 atoms): 171 to 337 s each on 16 vCPUs (AMD EPYC, Intel Xeon).", "optB88-vdW single point on a slab in our DFT code, with a search for lower electronic states, 2 runs (115 to 132 atoms): 225 to 266 s each on 16 vCPUs (Intel Xeon).", "RPBE single point on a slab in our DFT code, with a search for lower electronic states, 2 runs (115 to 132 atoms): 43 to 190 s each on 16 vCPUs (AMD EPYC, Intel Xeon).", "searches for saddles and their ends with a learned potential, and not DFT (132 atoms): 29 s on one shared H100.", "rev-vdW-DF2 force constants of an adsorbate by finite differences in our DFT code, 3 runs (132 atoms): 781 to 1,566 s each on 16 vCPUs (AMD EPYC, Intel Xeon)."]}